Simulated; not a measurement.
{"formula": "IrSbTe", "space_group": "P2_1/c", "property": "band gap", "method": {"name": "HSE06, without phonons or spin–orbit coupling, but for the values that name the coupling", "program": "dft", "known_error": "In our tests on nine compounds of Pd, Pt or Ir without moments, none an oxide, fluoride or chloride, HSE06 missed the measured gap by 0.3 eV on average, either way."}, "notes": ["In our tests on eight semiconductors of Ru or Ir, HSE06's gaps were 0.3 eV wider than measured on average, and r²SCAN's were the nearer in six.", "HSE06's band edges were sought on its k-mesh, at points where the ground state's bands lie at or near their edges, and where its own levels pointed to a narrower gap. So a place that symmetry doesn't fix is usually taken from those bands, and is only rough.", "The change that spin–orbit coupling makes to the gap is from HSE06 made self-consistent with it.", "Coordinates of k are in the reciprocal axes of the conventional cell."], "values": {"band_gap_eV": 0.46, "gap_type": "indirect", "valence_top_at": "near k = (0.33, 0, −0.33)", "conduction_bottom_at": "zone-boundary point k = (0.5, 0.5, −0.5)", "least_direct_gap_eV": 1.05, "least_direct_gap_at": "zone-boundary point k = (0.5, 0.5, −0.5)", "band_gap_with_spin_orbit_eV": 0.37, "least_direct_gap_with_spin_orbit_eV": 0.86}, "structure": {"cell": {"a": 6.699, "b": 6.44, "c": 6.685, "beta": 104.81}, "sites": [["Ir", "4e", 0.2479, 0.0032, 0.2504], ["Sb", "4e", 0.1359, 0.1335, 0.8637], ["Te", "4e", 0.3557, 0.6291, 0.1454]], "relaxed_in": "r²SCAN", "starting_structure": "a calculated one from the Alexandria database"}, "ground_state": {"method": "r²SCAN", "program": "dft", "energy_above_hull_meV_per_atom": 0, "band_gap_eV": 0.09, "band_gap_with_spin_orbit_eV": 0.0, "magnetic_order": "none"}, "run_times": {"this_property": ["HSE06 single point with band energies, 2 runs (12 atoms): 11 s (18 k-points, bands at 1 k-point) and 38 s (64 k-points, bands at 2 k-points) on 16 vCPUs.", "HSE06 single point (12 atoms, 64 k-points): 23 s on 16 vCPUs (AMD EPYC).", "HSE06+SOC single point with band energies (12 atoms, 18 k-points, bands at 1 k-point): 79 s on 32 vCPUs (Intel Xeon).", "Together these used 61 vCPU-minutes."]}}